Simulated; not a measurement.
{"formula": "Pt2Ge", "space_group": "P4/nmm", "property": "relaxed structure and formation energy", "method": {"name": "r²SCAN", "program": "our DFT code", "known_error": "On alloys and other crystals with few anions or none in our tests, it missed measured formation enthalpies by 0.05 eV per atom and volumes by 1.5% on average. Its competing phases and elements may have used any of our builds. Put on one zero, their energies agreed within 0.13 meV per atom in nine of ten, but about one magnetic run in fifty ended in another state."}, "notes": ["A learned potential took the relaxation's first steps, and DFT finished it. No distortion of lower symmetry was looked for, except any that an order of spins or orbitals brings, so the crystal may be unstable against one.", "The values with spin–orbit coupling rest on a further run, with no atom moved. All the others leave it out. In our tests on six compounds, our DFT code and VASP differed by 0.01 eV per atom on average in the coupling's effect on the formation energy.", "The hull is built from a list of measured and predicted phases of these elements, in the same method. Most of those were relaxed by a learned potential and then loosely by DFT, which in a few left the potential's cell as it was.", "In our tests the cohesive energies of 22 transition metals missed by 0.4 eV per atom on average, and a compound carries its elements' errors in proportion.", "The states at the Fermi level are averaged over about 0.1 eV.", "A label such as Pt1 counts that element's sites, in the structure's order.", "The formation energy is relative to fcc Pt and diamond Ge."], "structure": {"origin_choice": 2, "cell": {"a": 3.859, "c": 6.393}, "sites": [["Pt", "2a", 0.75, 0.25, 0], ["Pt", "2c", 0.25, 0.25, 0.3675], ["Ge", "2c", 0.25, 0.25, 0.7376]], "relaxed_in": "r²SCAN", "before_relaxation": {"source": "a calculated one from the Alexandria database", "space_group": "P4/nmm", "origin_choice": 2, "cell": {"a": 3.893, "c": 6.447}, "sites": [["Pt", "2a", 0.75, 0.25, 0], ["Pt", "2c", 0.25, 0.25, 0.3639], ["Ge", "2c", 0.25, 0.25, 0.7355]]}}, "values": {"formation_energy_eV_per_atom": -0.316, "energy_above_hull_meV_per_atom": 112, "cohesive_energy_eV_per_atom": 5.4, "band_gap_eV": 0.0, "states_at_fermi_level_per_eV_per_atom": 0.16, "unenhanced_sommerfeld_coefficient_mJ_per_K2_per_mol_of_atoms": 0.38, "density_g_per_cm3": 16.14, "volume_Å3_per_atom": 15.87, "magnetic_order": "none", "formation_energy_with_spin_orbit_eV_per_atom": -0.265, "band_gap_with_spin_orbit_eV": 0.0, "states_at_fermi_level_with_spin_orbit_per_eV_per_atom": 0.18, "dimensions_of_bonding": 3, "is_polar": false, "nearest_neighbours_Å": {"Pt–Ge": 2.37}, "neighbours": {"Pt1": "4 Ge at 2.56 Å and 8 Pt (4 at 2.73 and 4 at 3.04 Å) [cuboctahedron]", "Pt2": "5 Ge (1 at 2.37 and 4 at 2.81 Å) and 4 Pt at 3.04 Å", "Ge": "9 Pt (1 at 2.37, 4 at 2.56 and 4 at 2.81 Å)"}, "shortest_distances_of_other_pairs_Å": {"Ge–Ge": 3.86}, "lowest_mixture_of_other_formulas": [{"formula": "Pt5Ge2", "space_group": "C2/c", "share_of_atoms": 0.583, "formation_energy_eV_per_atom": -0.363, "structure_is_from": "OQMD"}, {"formula": "Pt3Ge2", "space_group": "Pnma", "share_of_atoms": 0.417, "formation_energy_eV_per_atom": -0.439, "structure_is_from": "the Materials Project"}], "energy_above_that_mixture_meV_per_atom": 79}, "notes_on_the_results": {"notes": ["The crystal lies 112 meV per atom above another structure of this formula, one built by analogy with a form of Pt₂Si, in space group I4/mmm. That structure has a formation energy of −0.428 eV per atom and 16.6 Å³ per atom, and is listed with 3 atoms in its primitive cell. On its own mesh of k-points, that structure's gap is zero in r²SCAN.", "No lower state came from starting with parallel spins.", "Its electrons could fill whole bands, but these overlap the next by at least 1.98 eV."]}, "run_times": {"relaxation_and_ground_state": ["The learned potential PET-MAD, first guess at the structure, which DFT may not use (6 atoms): 15 s on 4 vCPUs (AMD EPYC).", "Our DFT code, r²SCAN single point, 5 runs (6 atoms): from 6 s (100 k-points, spin-polarised) to 11 s (968 k-points) on 4 vCPUs (AMD EPYC), summing to 40 s.", "Our DFT code, r²SCAN relaxation (6 atoms, 384 k-points, 6 steps): 9 s on 4 vCPUs (AMD EPYC).", "Our DFT code, r²SCAN single point with band energies (6 atoms, 486 k-points, bands at 209 k-points): 17 s on 4 vCPUs (AMD EPYC).", "Our DFT code, r²SCAN single point with density of states (6 atoms, 216 k-points, 1,728-point k-mesh for the density of states): 15 s on 4 vCPUs (AMD EPYC).", "Our DFT code, r²SCAN+SOC single point with density of states (6 atoms, 216 k-points, 1,728-point k-mesh for the density of states): 14 s on 16 vCPUs (AMD EPYC).", "Together these used 10 vCPU-minutes."]}}